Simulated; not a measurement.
{"formula": "NaNb3O8", "space_group": "Ibam", "property": "large polarons", "method": {"name": "r²SCAN, by Fröhlich's model and Feynman's solution of it, from the band masses, the Born charges and the vibrations at Γ", "program": "dft", "known_error": "In our tests on six simple semiconductors and halides, the electrons' coupling lay within 20% of the value that follows from measurements in five (listed by Devreese, arXiv:cond-mat/0004497) and was half of it in CuCl (whose measured phonon we took from memory), and holes, edges of d or f bands and compounds of Pb, Bi or Po weren't tested."}, "notes": ["Masses are in electron masses, at the polar phonons' energy from each band edge, and α is the Fröhlich coupling. The model leaves out short-range forces, which can trap a carrier whatever its α.", "Here k is in the reciprocal vectors of the cell that is given.", "The remaining notes are on the crystal's structure and ground state.", "A real form can lie above another if it is made at high pressure or temperature. DFT can also misrank two forms, as r²SCAN puts rutile above anatase, and hcp Co above bcc.", "The gap in r²SCAN is typically 20 to 30% too narrow, by our tests."], "values": {"electron_frohlich_coupling": 2.98, "electron_polaron_binding_meV": 217, "electron_polaron_mass_m_e": 3.5, "hole_frohlich_coupling": null, "hole_polaron_binding_meV": null, "hole_polaron_mass_m_e": null, "mean_longitudinal_polar_phonon_meV": 70}, "structure": {"cell": {"a": 7.35, "b": 10.272, "c": 7.089}, "sites": [["Na", "4a", 0, 0, 0.25], ["Nb", "4b", 0.5, 0, 0.25], ["Nb", "8j", 0.2467, 0.2371, 0], ["O", "8j", 0.0183, 0.1653, 0], ["O", "8j", 0.1038, 0.5789, 0], ["O", "16k", 0.1992, 0.3619, 0.1995]], "relaxed_in": "r²SCAN", "starting_structure": "a measured one from the Crystallography Open Database"}, "ground_state": {"method": "r²SCAN", "program": "dft", "energy_above_hull_meV_per_atom": 13, "magnetic_order": "none"}, "notes_on_the_results": {"notes": ["ε∞ is 5.69 and ε₀ is 44.1, and 1/ε∞ − 1/ε₀, as a mean over directions, is 0.152. The longitudinal polar modes that screen most lie between 23 and 105 meV. One mean stands for them only roughly.", "Electrons, at a point near k = (0, 1, 0.17): the conductivity mass is 1.7, and α uses ⟨√m⟩² = 1.9. Summed over the polar modes, α is 2.98, and with a mean phonon of 70 meV the length √(ħ/2mω) is 5.4 Å. The polaron is bound by 217 meV, and its mass is 3.5. With the band's anisotropy, the coupling adds to the polaron's mass, to first order, as α = 3.56 would in a round band. By direction and band, the masses run from about 0.87 to 5.1 or more, so one mass stands for them only roughly. So heavy a carrier, with so short a length, may really be a small polaron, which this model doesn't describe.", "Holes, at a point near k = (0, 0.44, 0): the conductivity mass is 1.7, and α uses ⟨√m⟩² = 2.5. Summed over the polar modes, α is 3.54, and with a mean phonon of 70 meV the length √(ħ/2mω) is 4.7 Å. The polaron is bound by 259 meV, and its mass is 5.7. With the band's anisotropy, the coupling adds to the polaron's mass, to first order, as α = 5.35 would in a round band. By direction and band, the masses run from about 0.68 to 13 or more, so one mass stands for them only roughly. So heavy a carrier, with so short a length, may really be a small polaron, which this model doesn't describe. The conductivity mass and the polaron's mass are unsure, since they depend on how the band is interpolated and averaged between the calculated directions. The band is no ellipsoid, and by a rough estimate its warping could change the polaron's mass by over a fifth. None of these numbers for the holes counts as a value, since in some directions their band turns back short of the energy at which its mass is fitted, so that the fitted masses jump from one direction to the next, and since in r²SCAN another valley at a point near k = (0.58, 0, 0), or a flat stretch of the band, lies within 0.05 eV of their edge, and the model leaves that out.", "Each band within 0.12 eV of an edge is calculated out to 0.4 Å⁻¹ from it, and interpolated smoothly between the calculated directions. The conductivity mass is from the carriers' mean squared speed in those bands, by Boltzmann's weights. Their kT is set to two fifths of the phonons' energy, so that a parabolic band's current would be carried at that energy.", "For the coupling and the range of masses, a band is taken as a parabola in each direction, which understates α and the polaron's mass where it flattens further out. Where it doesn't reach the phonons' energy, the parabola is fitted where it comes nearest to that, and is rough. In the coupling, a split-off band counts by its Boltzmann factor at 300 K, or is left out if it's over 0.04 eV away and flat in some direction. A polaron's mass is the conductivity mass times the factor that Feynman's whole solution gives for the ellipsoid that best fits its band.", "The remaining notes are on the crystal's structure and ground state.", "The crystal lies 13 meV per atom above another structure of this formula, one built by analogy with a form of LiNb₃O₈, in space group P2_1/c."]}, "run_times": {"this_property": ["r²SCAN DFPT Γ-point phonons, permittivity and Born charges with their ground state (24 atoms, 72 k-points, further k-points of its own for the field's response): 3.8 min on 4 vCPUs (AMD EPYC).", "r²SCAN single point with band energies, 2 runs (24 atoms, 45 k-points): 15 s (bands at 106 k-points) and 16 s (bands at 99 k-points) on 16 vCPUs (AMD EPYC).", "r²SCAN single point with band energies, 4 runs (24 atoms, 45 k-points): from 10 s to 12 s (both of those: bands at 7 k-points) on 4 vCPUs (AMD EPYC), summing to 45 s.", "Together these used 27 vCPU-minutes."]}}